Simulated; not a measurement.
{"formula": "Ca2AgAu3Al4", "space_group": "P-4m2", "property": "electric field gradients and quadrupole couplings", "method": {"name": "r²SCAN", "program": "dft", "known_error": "In our tests on 74 crystals, 83 quadrupole couplings of various elements lay typically 10% from the measured ones, and within 25% four times in five, though small ones can be far off."}, "notes": ["Spin–orbit coupling is left out, which can move the gradients at and beside Au. In our tests it moved some heavy elements' by next to nothing, and Bi's in Bi₂Se₃ by over half."], "caution": "Some of these results are doubtful; see the notes after them.", "values": {"sites": null}, "structure": {"cell": {"a": 4.352, "c": 10.641}, "sites": [["Ca", "2g", 0, 0.5, 0.2515], ["Ag", "1a", 0, 0, 0], ["Au", "1b", 0.5, 0.5, 0], ["Au", "2g", 0, 0.5, 0.6328], ["Al", "1c", 0.5, 0.5, 0.5], ["Al", "1d", 0, 0, 0.5], ["Al", "2g", 0, 0.5, 0.8685]], "relaxed_in": "r²SCAN", "starting_structure": "a calculated one from the Alexandria database"}, "ground_state": {"method": "r²SCAN", "program": "dft", "energy_above_hull_meV_per_atom": 16, "magnetic_order": "none"}, "notes_on_the_results": {"notes": ["The gradients are for atoms at rest. Vzz is the tensor's principal value of largest size, in 10²¹ V/m², and η its asymmetry. C_Q is the size of eQVzz/h, for ¹⁹⁷Au, which has spin 3/2 and Q = +547 mb (Stone, IAEA, INDC(NDS)-0833, 2021). A site's number counts its element's sites in the structure's order. None is given as a value, since a gradient at Au didn't settle.", "The gradient at Au1 didn't settle, since its Vzz of about +0.79 changes by 0.34 on a coarser mesh of k-points.", "The gradient at Au2 didn't settle, since its Vzz of about +0.94 changes by 0.36 on a coarser mesh of k-points.", "Vzz at other sites: Ca +1.12, Ag +2.09, Al1 −0.40, Al2 −0.34, Al3 +0.65 (with η = 0.88, so of unsure sign).", "At another element's site that isn't called unsure, a coarser mesh of k-points may change the gradient by up to a quarter, or by 0.04 × 10²¹ V/m² where it is small."]}, "run_times": {"this_property": ["r²SCAN single point with electric field gradients, 2 runs (10 atoms, 800 eV cutoff): 35 s (968 k-points) and 74 s (1,960 k-points) on 16 vCPUs (AMD EPYC)."]}}